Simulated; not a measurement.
{"formula": "Ag2V3TeS6", "space_group": "Pm", "property": "surface energy and work function", "of": {"face": "(0 0 1)", "termination": "AgVS2, with VTeS2 at 1.65 Å beneath it as cut"}, "method": {"name": "r²SCAN on a slab", "program": "dft"}, "notes": ["The cut breaks 8.9 V–S (2.33 to 2.34 Å), 8.9 V–V (3.16 to 3.17 Å), 4.5 Ag–Ag (3.24 Å) and 4.5 Ag–Te (3.14 to 3.35 Å) bonds per nm², for the two new faces together.", "The slab is bare and stoichiometric. A learned potential (PET-OMat) chose its cut and starting positions, from which r²SCAN relaxed it.", "The values leave out spin–orbit coupling.", "The remaining notes are on the crystal's structure and ground state.", "The crystal's structure is within 0.1 Å of space group Amm2."], "caution": "Some of these results are doubtful; see the notes after them.", "structure": {"cell": {"a": 5.583, "b": 8.03, "c": 5.586, "beta": 119.97}, "sites": [["Ag", "1a", 0, 0, 0], ["Ag", "1a", 0.3302, 0, 0.6595], ["V", "1b", 0.0125, 0.5, 0.3503], ["V", "1b", 0.3318, 0.5, 0.0039], ["V", "1b", 0.677, 0.5, 0.6962], ["Te", "1a", 0.6735, 0, 0.351], ["S", "2c", 0.0071, 0.3175, 0.0165], ["S", "2c", 0.3413, 0.317, 0.6826], ["S", "2c", 0.6728, 0.3282, 0.3515]], "relaxed_in": "r²SCAN", "starting_structure": "a measured one from the Crystallography Open Database", "slab": {"atoms": 72, "thickness_A": 14.5, "surface_cell": {"a": 8.03, "b": 11.17, "gamma": 90.0}}}, "values": {"surface_energy_J_per_m2": null, "work_function_eV": null}, "ground_state": {"method": "r²SCAN", "program": "dft", "energy_above_hull_meV_per_atom": 0, "magnetic_order": "antiferromagnetic"}, "notes_on_the_results": {"notes": ["The slab, or the cell that it's set against, may not have kept the crystal's state of spins and orbitals. So its figures are unreliable, and none is given as a value.", "The remaining notes are on the crystal's structure and ground state.", "The crystal's relaxation began in space group P-62m with 12 atoms in the primitive cell, and didn't keep that symmetry.", "DFT often gives a metal weak moments that the real one lacks, so this one's may not be real.", "Against the structure on which the magnetic orders were first compared, the lowest one's relaxation strains the crystal by up to 1.1% and shifts atoms by up to 0.10 Å.", "The ground state's bands, in r²SCAN, touch or overlap only slightly, and that functional can close a real gap."], "on_the_method": {"known_error": "None applies, since it gives no value."}}, "run_times": {"this_property": ["The learned potential PET-OMat, first guess at the structure, which DFT may not use (24 atoms): 8 s on 4 vCPUs (Intel Xeon).", "The learned potential PET-OMat, screening and relaxations of candidate slabs, 3 runs (at most 96 atoms): from 64 s (1 face) to 6.3 min (16 faces) on 16 vCPUs, summing to 8.8 min.", "r²SCAN relaxation in a fixed cell, with its SCF unconverged, 2 runs (96 atoms, 16 k-points, spin-polarised, cell with vacuum): 88 min and 4.2 h (2 steps) on 32 vCPUs (AMD EPYC).", "r²SCAN relaxation in a fixed cell, with its SCF unconverged, 4 runs (72 atoms, 20 k-points, spin-polarised, cell with vacuum): 61 min to 2.1 h each on 16 vCPUs (AMD EPYC), summing to 6.3 h.", "r²SCAN relaxation in a fixed cell, out of memory, 3 runs (spin-polarised, cell with vacuum): from 4 s (72 atoms, 20 k-points) to 6 s (96 atoms, 16 k-points) on 32 vCPUs (AMD EPYC), summing to 15 s.", "r²SCAN relaxation in a fixed cell (72 atoms, 20 k-points, spin-polarised, cell with vacuum, 7 steps): 2.4 h on 16 vCPUs (AMD EPYC).", "r²SCAN single point, 2 runs (spin-polarised): 2.9 min (24 atoms, 490 k-points) and 8.7 min (72 atoms, 35 k-points, cell with vacuum) on 16 vCPUs (AMD EPYC).", "Together these used 328 vCPU-hours.", "These runs were for 4 cuts of its faces together."]}}